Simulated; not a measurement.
{"formula": "Ba3CuNb2O9", "space_group": "C2/m", "property": "band gap", "method": {"name": "HSE06, without phonons or spin–orbit coupling", "program": "dft", "known_error": "In our tests on nine magnetic oxides of copper, HSE06's gap was always wider than the measured one, by 1.4 eV on average."}, "notes": ["Whether the gap is direct is judged in the zone of the magnetic cell, which is twice as large as the crystal's primitive cell and folds its bands.", "Excitations within a partly filled d shell can absorb light far below this gap.", "The remaining notes are on the crystal's structure and ground state.", "r²SCAN can choose the wrong magnetic order, or give one to a crystal that really has none."], "values": {"band_gap_eV": 3.51, "gap_type": "indirect", "least_direct_gap_eV": 3.62, "sizes_of_the_largest_moments_within_atomic_spheres_μB": {"Cu": 0.78}}, "structure": {"cell": {"a": 9.893, "b": 5.857, "c": 7.112, "beta": 92.64}, "sites": [["Ba", "2a", 0, 0, 0], ["Ba", "4i", 0.3359, 0, 0.3359], ["Cu", "2c", 0, 0, 0.5], ["Nb", "4i", 0.3295, 0, 0.8225], ["O", "2b", 0, 0.5, 0], ["O", "4e", 0.25, 0.25, 0], ["O", "4i", 0.1594, 0, 0.6723], ["O", "8j", 0.0937, 0.2628, 0.3227]], "relaxed_in": "r²SCAN", "starting_structure": "a calculated one from the Alexandria database"}, "ground_state": {"method": "r²SCAN", "program": "dft", "energy_above_hull_meV_per_atom": 0, "band_gap_eV": 0.92, "magnetic_order": "antiferromagnetic"}, "notes_on_the_results": {"notes": ["The remaining notes are on the crystal's structure and ground state.", "The crystal's relaxation began in space group P-3m1 with 15 atoms in the primitive cell, and didn't keep that symmetry."]}, "run_times": {"this_property": ["HSE06 single point with band energies (30 atoms, 30 k-points, bands at 9 k-points, spin-polarised): 2.3 min on 16 vCPUs (AMD EPYC)."]}}